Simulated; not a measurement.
{"formula": "RbLiCaBr4", "space_group": "P2_1/m", "property": "electric field gradients and quadrupole couplings", "method": {"name": "r²SCAN+rVV10", "program": "dft", "known_error": "In our tests on 74 crystals, 83 quadrupole couplings of various elements lay typically 10% from the measured ones, and within 25% four times in five, though small ones can be far off."}, "notes": ["The gradients are for atoms at rest. Vzz is the tensor's principal value of largest size. A coupling is the size of eQVzz/h, for the isotope's tabulated quadrupole moment Q (Stone, IAEA, INDC(NDS)-0833, 2021). A site's number counts its element's sites in the structure's order.", "The remaining notes are on the crystal's structure and ground state.", "The gap of a halide in r²SCAN+rVV10 is typically 25 to 35% too narrow, by our tests."], "caution": "Some of these results are doubtful; see the notes after them.", "structure": {"cell": {"a": 6.848, "b": 7.204, "c": 9.165, "beta": 109.73}, "sites": [["Rb", "2e", 0.2628, 0.25, 0.4459], ["Li", "2e", 0.7281, 0.25, 0.822], ["Ca", "2e", 0.2774, 0.25, 0.9462], ["Br", "2e", 0.9266, 0.25, 0.6476], ["Br", "2e", 0.9621, 0.25, 0.0855], ["Br", "4f", 0.4774, 0.5062, 0.7885]], "relaxed_in": "r²SCAN+rVV10", "starting_structure": "a calculated one from the Alexandria database"}, "values": {"sites": {"Rb": {"Vzz_1e21_V_per_m2": -3.22, "asymmetry": 0.06, "isotope": "87Rb", "quadrupole_coupling_size_MHz": 10.4, "highest_NQR_line_MHz": 5.2}, "Li": {"Vzz_1e21_V_per_m2": -0.029, "asymmetry": 0.71, "isotope": "7Li", "quadrupole_coupling_size_MHz": 0.028, "highest_NQR_line_MHz": 0.015}, "Ca": {"Vzz_1e21_V_per_m2": -1.93, "asymmetry": 0.99, "isotope": "43Ca", "quadrupole_coupling_size_MHz": 1.9, "highest_NQR_line_MHz": 0.364}, "Br1": {"Vzz_1e21_V_per_m2": -4.81, "asymmetry": 0.63, "Vzz_axis": "along b", "isotope": "79Br", "quadrupole_coupling_size_MHz": 35.9, "highest_NQR_line_MHz": 19.1}, "Br2": {"Vzz_1e21_V_per_m2": -3.18, "asymmetry": 0.73, "Vzz_axis": "along b", "isotope": "79Br", "quadrupole_coupling_size_MHz": 23.7, "highest_NQR_line_MHz": 12.9}, "Br3": {"Vzz_1e21_V_per_m2": -5.1, "asymmetry": 0.12, "Vzz_axis": "towards a neighbouring Li", "isotope": "79Br", "quadrupole_coupling_size_MHz": 38.1, "highest_NQR_line_MHz": 19.1}}}, "ground_state": {"method": "r²SCAN+rVV10", "program": "dft", "energy_above_hull_meV_per_atom": 51, "magnetic_order": "none"}, "notes_on_the_results": {"notes": ["By Löwdin's projections, Br1's p orbital along the axis of Vzz holds 1.93 electrons, and the two across it 1.88 each on average; Br2's p orbital along the axis of Vzz holds 1.90 electrons, and the two across it 1.87 each on average; Br3's p orbital along the axis of Vzz holds 1.90 electrons, and the two across it 1.86 each on average. These counts move charge from anions to cations, so they compare only between sites with like neighbours, and to about 0.03 electron. In our tests an imbalance of under 0.2 electron followed the gradient poorly.", "Where the asymmetry is near 1, Vzz's sign and axis say little."]}, "run_times": {"this_property": ["r²SCAN+rVV10 single point with electric field gradients (14 atoms, 96 k-points): 15 s on 16 vCPUs (Intel Xeon).", "r²SCAN+rVV10 single point (14 atoms, 96 k-points): 14 s on 16 vCPUs (Intel Xeon).", "Together these used 7.7 vCPU-minutes."]}}